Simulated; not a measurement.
{"formula": "K3Sm3HfS8", "space_group": "R-3m", "property": "relaxed structure and formation energy", "method": {"name": "r²SCAN+rVV10", "program": "our DFT code"}, "notes": ["A learned potential took the relaxation's first steps, and DFT finished it. No distortion of lower symmetry was looked for, except any that an order of spins or orbitals brings, so the crystal may be unstable against one.", "The values with spin–orbit coupling rest on a further run, with no atom moved. All the others leave it out.", "The hull is built from a list of measured and predicted phases of these elements, in the same method. Most of those were relaxed by a learned potential and then loosely by DFT, which in a few left the potential's cell as it was.", "A label such as S1 counts that element's sites, in the structure's order.", "Our list of phases has no other structure of this formula, so none was compared.", "Sm is calculated as trivalent, with its 4f electrons held in the core, so their moment and levels are left out. Its PAW file is pslibrary's, regenerated with an added f projector that was set by agreement with VASP.", "Holding 4f in the core leaves false steps in formation energy from one lanthanide to the next. The energy above the hull mostly cancels these steps. A frozen 4f shell overstates the lanthanides' contraction. In our r²SCAN tests against measured cells, insulators' volumes were typically 2% too large with Pr or Nd and 1 to 2% too small with Dy to Tm, against 0.5% too large with Y, La or Lu. Sm's empty 4f level may really lie below the conduction band, and narrow the gap.", "The gap in r²SCAN+rVV10 is usually too narrow, unless a real 4f level lies inside it.", "Its values with spin–orbit coupling are our DFT code's without it, plus the changes that VASP finds in r²SCAN, since our DFT code can't add it with our PAW files that hold 4f electrons in the core."], "values": {"formation_energy_eV_per_atom": -2.093, "energy_above_hull_meV_per_atom": 16, "band_gap_eV": 2.21, "gap_is_direct": true, "least_direct_gap_eV": 2.21, "density_g_per_cm3": 4.05, "volume_Å3_per_atom": 27.4, "magnetic_order_without_4f_moments": "none", "formation_energy_with_spin_orbit_eV_per_atom": -2.087, "band_gap_with_spin_orbit_eV": 2.15, "least_direct_gap_with_spin_orbit_eV": 2.15, "dimensions_of_bonding": 3, "is_polar": false, "nearest_neighbours_Å": {"Hf–S": 2.59, "Sm–S": 2.78, "K–S": 3.16}, "neighbours": {"K": "6 S (2 at 3.16 and 4 at 3.17 Å) [KS₆ octahedron, angles 72 to 108°]", "Sm": "6 S (2 at 2.78 and 4 at 2.81 Å) [SmS₆ octahedron, angles 80 to 100°]", "Hf": "6 S at 2.59 Å [HfS₆ octahedron]", "S1": "3 Sm at 2.78 Å and 3 K at 3.16 Å", "S2": "1 Hf at 2.59 Å, 2 Sm at 2.81 Å and 2 K at 3.17 Å"}, "lowest_mixture_of_other_formulas": [{"formula": "KSmS2", "space_group": "R-3m", "share_of_atoms": 0.667, "formation_energy_eV_per_atom": -2.176, "structure_is_from": "the Materials Project"}, {"formula": "K2Hf3S7", "space_group": "P-1", "share_of_atoms": 0.2, "formation_energy_eV_per_atom": -1.803, "structure_is_from": "our own calculations"}, {"formula": "Sm2HfS5", "space_group": "Pnma", "share_of_atoms": 0.133, "formation_energy_eV_per_atom": -2.236, "structure_is_from": "the Materials Project"}], "energy_above_that_mixture_meV_per_atom": 16}, "structure": {"cell": {"a": 8.016, "c": 22.155}, "sites": [["K", "9d", 0.5, 0, 0.5], ["Sm", "9e", 0.5, 0, 0], ["Hf", "3a", 0, 0, 0], ["S", "6c", 0, 0, 0.2638], ["S", "18h", 0.1544, 0.8456, 0.0653]], "relaxed_in": "r²SCAN+rVV10", "before_relaxation": {"source": "a calculated one from the Alexandria database", "space_group": "R-3m", "cell": {"a": 8.07, "c": 22.551}, "sites": [["K", "9d", 0.5, 0, 0.5], ["Sm", "9e", 0.5, 0, 0], ["Hf", "3a", 0, 0, 0], ["S", "6c", 0, 0, 0.2648], ["S", "18h", 0.1541, 0.8459, 0.0643]]}}, "notes_on_the_results": {"notes": ["Through its 6 S, Sm shares edges with 4 Sm and 2 Hf. Through its 6 S, Hf shares edges with 6 Sm. That count leaves out K.", "The formation energy is relative to bcc K, rhombohedral Sm, hcp Hf and orthorhombic S₈.", "No moments survive from a start with parallel spins.", "The band gap is direct, at Γ.", "In VASP's r²SCAN, the gap with spin–orbit coupling is 2.18 eV, against 2.25 eV without it."], "on_the_method": {"known_error": "On compounds with a large volume per atom in our tests, it missed measured formation enthalpies by 0.06 eV per atom and volumes by 1.7% on average. Its competing phases and elements may have used any of our builds. Put on one zero, their energies agreed within 0.13 meV per atom in nine of ten, but about one magnetic run in fifty ended in another state."}}, "run_times": {"relaxation_and_ground_state": ["The learned potential PET-OMat, first guess at the structure, which DFT may not use (15 atoms): 11 s on 4 vCPUs (Intel Xeon).", "Our DFT code, r²SCAN+rVV10 single point, 2 runs (15 atoms): 24 s (100 k-points) and 27 s (25 k-points, spin-polarised) on 4 vCPUs (Intel Xeon).", "Our DFT code, r²SCAN+rVV10 relaxation (15 atoms, 25 k-points, 5 steps): 38 s on 4 vCPUs (Intel Xeon).", "Our DFT code, r²SCAN+rVV10 single point with band energies (15 atoms, 25 k-points, bands at 35 k-points): 10 s on 16 vCPUs (Intel Xeon).", "Our DFT code, r²SCAN+rVV10 single point with band energies (15 atoms, 25 k-points, bands at 3 k-points): 14 s on 4 vCPUs (Intel Xeon)."]}}